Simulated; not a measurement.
{"formula": "In5S4", "space_group": "Pa-3", "property": "spin–orbit splittings at the band edges", "method": {"name": "r²SCAN with spin–orbit coupling", "program": "dft", "known_error": "In our tests on 11 semiconductors with no atom heavier than tellurium, r²SCAN's split-off energies were typically 5% under the measured ones (in Carrier and Wei, arXiv:cond-mat/0403409), while its gaps are usually too narrow, and its spin splittings have had only one test against measurement (Sakano et al., arXiv:1205.3005)."}, "notes": ["The bands, and so the gap, were made self-consistent with spin–orbit coupling, with no atom moved.", "The crystal has an inversion, which with time reversal keeps every level twofold, so no band's spins are split.", "Coordinates of k are in the reciprocal axes of the conventional cell."], "caution": "The crystal's structure or ground state is in some doubt; see the notes after the results.", "structure": {"cell": {"a": 12.439}, "sites": [["In", "8c", 0.0789, 0.0789, 0.0789], ["In", "8c", 0.2199, 0.2199, 0.2199], ["In", "24d", 0.0334, 0.5792, 0.728], ["S", "8c", 0.4224, 0.4224, 0.4224], ["S", "24d", 0.0854, 0.7284, 0.169]], "relaxed_in": "r²SCAN+rVV10", "starting_structure": "a calculated one from the Materials Project"}, "values": {"r²SCAN_gap_without_the_coupling_eV": 0.38, "r²SCAN_gap_with_the_coupling_eV": 0.35, "valence_top_at": "Γ", "conduction_bottom_at": "near k = (0.29, 0.28, 0.25)", "valence_spin_splitting_meV": 0, "valence_spin_splitting_coefficient_α_eV_Å": 0, "conduction_spin_splitting_meV": 0, "conduction_spin_splitting_coefficient_α_eV_Å": 0}, "ground_state": {"method": "r²SCAN+rVV10", "program": "dft", "energy_above_hull_meV_per_atom": 94, "magnetic_order": "none"}, "notes_on_the_results": {"notes": ["Without the coupling, the valence edge at Γ is a threefold level. With it, the second pair of levels there lies under 1 meV lower than the first, and the third 87 meV lower. The closest fit to one threefold level has a split-off energy of 87 meV. That doesn't count as a value, since without the coupling another level lies only 180 meV beyond it, and may be among those pairs.", "Without the coupling, the conduction edge isn't a threefold level that lies clear of the other bands, so it gets no split-off energy.", "The remaining notes are on the crystal's structure and ground state.", "The crystal's relaxation moved far from the starting structure.", "In r²SCAN+rVV10, a gap as narrow as this crystal's is often half the real one, or less."]}, "run_times": {"this_property": ["r²SCAN single point, 2 runs (72 atoms): 10 s (3×3×3 k-mesh) and 18 s (2×2×2 k-mesh) on 16 vCPUs.", "r²SCAN single point with band energies, 3 runs (72 atoms, 3×3×3 k-mesh): from 27 s (bands at 19 k-points) to 43 s (bands at 7 k-points) on 16 vCPUs, summing to 1.8 min.", "r²SCAN+SOC single point with band energies (72 atoms, 3×3×3 k-mesh, with a search for the band edges over many further k-points): 2.8 min on 16 vCPUs (Intel Xeon).", "Together these used 81 vCPU-minutes."]}}